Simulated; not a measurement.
{"material": "amorphous Hf₇₉Ta₁₂Si₉ oxide", "family": "amorphous high-κ oxides", "design": {"base": "Hf", "second": "Ta", "second_percent": 12, "third": "Si", "third_percent": 9, "fourth": null, "fourth_percent": 0, "nitrogen": 0}, "nominal_atomic_percent": {"Hf": 25.82, "O": 67.32, "Si": 2.94, "Ta": 3.92}, "method": "One cell of this glass, which learned potentials quenched from the melt and DFT then relaxed. One cell's values scatter about the glass's. Springs kept the hot anions from pairing. So fast a quench leaves more disorder than a real glass has, and the composition may really crystallise or unmix. VASP then calculated the cells in r²SCAN+rVV10 at one k-point, without spin. A cell counts as relaxed if no force is over 0.15 eV/Å. A learned potential proposes how the ions follow a strain or a field, and directions in which it slides are pinned. That can leave one cell's modulus a fifth too high. The moduli are Voigt's averages, an upper bound. Neighbours are counted within 1.32 times the cation's usual distance to its three nearest anions, and their means are over the cations. The mean bond length averages each kind of bond's median. The formation energy is from the elements' crystals and molecules, whose runs had their own cutoff and k-meshes, with no correction. The electrons' responses are plain r²SCAN's. The spectrum is of independent electrons on a finer mesh, with the empty bands raised by HSE06's shift. Tauc's line is fitted where α is 30,000 to 200,000 per cm, and no gap is given where it ends well below the cells' lowest transitions. The index is at 633 nm, from ε∞ in a finite field, with that spectrum's dispersion.", "check_against_measurements": {"summary": "Against measurements on dense films and bulk glasses of oxides and oxynitrides, this method's mean error, and its root-mean-square error in a change, were: density 1% low and 5% (45 cases); Young's modulus 18% low and 21% (29 cases); index 1% high and 3% (34 cases); dielectric constant κ 3% low and 37% (76 cases); Tauc gap 13% low and 23% (31 cases, and 1 with no value). Over amorphous materials of all sorts, they were 1% high and 2% for 50 bond lengths, and 1% high and 13% for 53 coordination numbers. No formation energy or thermal conductivity was compared.", "properties": {"density": {"bar": "met", "least_change_taken_as_resolved": "12%"}, "Young's modulus": {"bar": "missed, with an error in a change of 21% (23% among films), against a bar of 11% and 64% for predicting no change", "least_change_taken_as_resolved": "26%"}, "refractive index": {"bar": "missed, with an error in a change of 4.1% among films, against a bar of 3.5% and 19% for predicting no change", "least_change_taken_as_resolved": "7%"}, "dielectric constant κ": {"bar": "missed, with an error in a change of 37% (45% among films), against a bar of 15% and 90% for predicting no change", "least_change_taken_as_resolved": "57%"}, "Tauc gap": {"bar": "missed, with an error in a change of 23%, against a bar of 9% and 39% for predicting no change", "least_change_taken_as_resolved": "26%"}, "mean bond length": {"bar": "missed, with an error in a change of 2.7% among films, against a bar of 2% and 22% for predicting no change", "least_change_taken_as_resolved": "4%"}, "mean coordination number": {"bar": "missed, with an error in a change of 13% (15% among films), against a bar of 10% and 69% for predicting no change", "least_change_taken_as_resolved": "17%"}}}, "atoms_in_the_cell": {"Hf": 26, "O": 68, "Si": 3, "Ta": 4}, "density_g_per_cm3": 8.811, "youngs_modulus_gpa": 156.554, "mean_coordination": 6.152, "mean_bond_length_angstrom": 2.062, "formation_energy_ev_per_atom": -3.556, "static_dielectric_constant": 17.214, "refractive_index": 2.07, "tauc_gap_ev": 5.113, "bulk_modulus_gpa": 156.36, "shear_modulus_gpa": 58.717, "electronic_dielectric_constant": 4.156, "hse06_gap_between_levels_at_gamma_ev": 4.794, "failures": [], "structure_from_the_learned_potential": {"cubic_cell_side_angstrom": 10.75, "positions_angstrom": {"Hf": [[10.727, 7.642, 7.615], [0.322, 8.343, 10.579], [9.033, 1.754, 0.637], [2.29, 9.997, 1.996], [5.829, 8.714, 7.025], [5.024, 2.038, 0.894], [0.85, 2.738, 2.738], [5.176, 10.386, 3.8], [3.004, 6.244, 8.195], [7.888, 0.196, 5.338], [9.317, 5.347, 10.271], [1.637, 4.984, 5.436], [4.392, 3.55, 8.436], [5.365, 5.508, 0.115], [2.932, 8.071, 5.415], [7.767, 3.223, 3.315], [10.242, 0.595, 8.188], [7.535, 8.008, 9.944], [1.971, 1.306, 10.324], [0.534, 10.346, 4.864], [7.552, 3.067, 8.789], [0.724, 6.746, 2.787], [9.006, 7.693, 4.877], [1.631, 4.832, 0.202], [8.483, 9.336, 2.26], [3.788, 5.279, 2.813]], "O": [[9.145, 8.719, 0.356], [3.946, 2.311, 6.756], [9.925, 7.991, 2.947], [0.631, 3.303, 4.629], [9.473, 7.187, 9.284], [7.398, 8.951, 5.803], [4.098, 7.596, 7.118], [5.515, 6.767, 1.993], [9.358, 9.989, 4.243], [7.261, 6.365, 5.18], [7.466, 5.122, 2.899], [3.271, 0.801, 1.115], [1.64, 6.847, 6.609], [10.534, 8.716, 5.908], [4.747, 8.872, 5.076], [1.808, 0.889, 8.295], [4.846, 4.0, 1.634], [3.265, 3.721, 4.202], [10.695, 9.397, 8.702], [2.69, 4.433, 9.283], [9.193, 6.735, 6.716], [5.163, 7.719, 10.447], [10.689, 6.136, 4.531], [4.78, 5.597, 8.963], [1.935, 9.132, 3.895], [7.027, 10.421, 3.309], [7.456, 7.752, 3.329], [6.13, 3.25, 4.513], [1.433, 7.163, 9.232], [1.584, 8.146, 1.497], [2.526, 6.53, 4.064], [7.338, 6.167, 10.706], [4.716, 1.5, 3.033], [3.777, 2.142, 9.8], [2.057, 9.7, 6.374], [4.349, 9.214, 2.099], [9.406, 0.217, 1.713], [10.633, 1.451, 10.065], [7.133, 2.21, 1.733], [8.562, 4.257, 5.751], [0.368, 4.355, 6.842], [0.143, 4.401, 9.766], [5.843, 3.563, 10.051], [8.769, 1.984, 4.702], [1.129, 0.715, 3.066], [8.433, 3.546, 10.546], [5.127, 5.894, 4.141], [6.754, 9.612, 8.773], [6.288, 4.136, 7.397], [5.818, 0.498, 10.672], [5.903, 0.744, 5.374], [9.736, 3.007, 2.226], [3.191, 4.824, 6.787], [3.346, 5.876, 0.838], [6.826, 7.153, 7.936], [1.366, 10.158, 0.173], [1.644, 2.884, 0.845], [9.307, 2.481, 7.766], [8.473, 4.907, 8.429], [8.682, 0.069, 7.113], [6.821, 8.927, 1.005], [6.191, 1.591, 8.252], [4.488, 10.249, 7.621], [0.231, 1.117, 6.206], [0.02, 6.261, 0.83], [3.35, 0.679, 4.984], [1.542, 4.789, 2.452], [8.141, 0.987, 9.656]], "Si": [[6.617, 0.416, 9.291], [5.36, 8.239, 1.216], [6.595, 6.353, 3.562]], "Ta": [[3.126, 0.468, 6.952], [9.973, 3.075, 6.079], [4.535, 2.391, 4.809], [7.518, 5.573, 6.909]]}}, "structure_relaxed_by_dft": {"cubic_cell_side_angstrom": 10.72, "positions_angstrom": {"Hf": [[10.698, 7.603, 7.591], [0.319, 8.322, 10.541], [9.014, 1.749, 0.647], [2.268, 9.969, 1.986], [5.811, 8.68, 7.006], [5.011, 2.039, 0.891], [0.893, 2.741, 2.737], [5.159, 10.358, 3.782], [3.004, 6.217, 8.178], [7.87, 0.204, 5.313], [9.281, 5.332, 10.26], [1.63, 4.968, 5.422], [4.39, 3.526, 8.391], [5.351, 5.483, 0.101], [2.937, 8.037, 5.396], [7.783, 3.237, 3.306], [10.236, 0.595, 8.173], [7.516, 7.988, 9.903], [1.97, 1.308, 10.294], [0.53, 10.312, 4.85], [7.539, 3.05, 8.779], [0.715, 6.742, 2.786], [8.966, 7.685, 4.872], [1.615, 4.837, 0.193], [8.451, 9.304, 2.248], [3.769, 5.278, 2.789]], "O": [[9.115, 8.711, 0.345], [3.925, 2.289, 6.717], [9.864, 7.946, 2.934], [0.625, 3.308, 4.618], [9.448, 7.168, 9.26], [7.395, 8.934, 5.805], [4.097, 7.558, 7.095], [5.487, 6.747, 1.98], [9.333, 9.941, 4.227], [7.218, 6.361, 5.172], [7.453, 5.133, 2.884], [3.257, 0.8, 1.117], [1.652, 6.826, 6.592], [10.506, 8.68, 5.898], [4.747, 8.845, 5.06], [1.789, 0.867, 8.275], [4.829, 3.991, 1.627], [3.233, 3.702, 4.164], [10.673, 9.362, 8.674], [2.702, 4.418, 9.273], [9.16, 6.703, 6.698], [5.13, 7.7, 10.394], [10.668, 6.105, 4.529], [4.787, 5.571, 8.914], [1.891, 9.066, 3.874], [7.012, 10.409, 3.301], [7.397, 7.765, 3.335], [6.122, 3.252, 4.476], [1.425, 7.117, 9.218], [1.581, 8.117, 1.484], [2.518, 6.506, 4.054], [7.314, 6.156, 10.679], [4.702, 1.501, 3.015], [3.771, 2.123, 9.757], [2.052, 9.657, 6.341], [4.329, 9.19, 2.095], [9.394, 0.217, 1.726], [10.607, 1.455, 10.048], [7.12, 2.209, 1.745], [8.535, 4.244, 5.721], [0.365, 4.36, 6.843], [0.135, 4.378, 9.732], [5.83, 3.544, 10.027], [8.76, 1.976, 4.692], [1.124, 0.718, 3.072], [8.406, 3.538, 10.539], [5.092, 5.894, 4.139], [6.738, 9.587, 8.742], [6.27, 4.099, 7.365], [5.783, 0.48, 10.653], [5.888, 0.757, 5.354], [9.739, 3.004, 2.222], [3.191, 4.787, 6.774], [3.342, 5.876, 0.819], [6.814, 7.133, 7.924], [1.352, 10.133, 0.174], [1.66, 2.889, 0.842], [9.297, 2.477, 7.768], [8.438, 4.886, 8.42], [8.682, 0.084, 7.084], [6.795, 8.898, 0.996], [6.156, 1.589, 8.227], [4.463, 10.203, 7.619], [0.267, 1.126, 6.19], [10.72, 6.248, 0.836], [3.35, 0.657, 4.95], [1.543, 4.794, 2.432], [8.099, 0.994, 9.646]], "Si": [[6.578, 0.414, 9.267], [5.328, 8.218, 1.197], [6.562, 6.351, 3.552]], "Ta": [[3.111, 0.457, 6.927], [9.954, 3.062, 6.072], [4.532, 2.389, 4.784], [7.492, 5.551, 6.89]]}}, "run_times": ["melt and quench on the learned potential PET-MAD-S 1.6 (with VASP's single points, to correct its pressure), 6 runs (101 atoms): 5,236 to 7,886 s each on 4 vCPUs (AMD EPYC).", "r²SCAN+rVV10 relaxation in VASP, 6 runs (101 atoms): 367 to 2,487 s each on 16 vCPUs (AMD EPYC).", "r²SCAN response to a field in VASP, 4 runs (101 atoms): 1,409 to 1,572 s each on 16 vCPUs (AMD EPYC).", "r²SCAN+rVV10 force constants in VASP, 4 runs (101 atoms): 543 to 903 s each on 16 vCPUs (AMD EPYC).", "r²SCAN+rVV10 elastic constants in VASP, 6 runs (101 atoms): 946 to 1,962 s each on 16 vCPUs (AMD EPYC, Intel Xeon).", "HSE06 levels in VASP, 4 runs (101 atoms): 276 to 334 s each on 16 vCPUs (AMD EPYC).", "r²SCAN optical spectrum in VASP, 4 runs (101 atoms): 590 to 1,024 s each on 16 vCPUs (AMD EPYC)."]}